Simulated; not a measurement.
{"formula": "SbAs", "space_group": "R3m", "property": "orbital make-up of the electronic states", "method": {"name": "r²SCAN+rVV10, with Löwdin's projections of the states", "program": "our DFT code", "known_error": "In our tests on 61 crystals, our DFT code and VASP agreed within 0.05 eV on a centre and 1 point on a share nine times in ten, but another choice of orbitals often changes a share by 10 to 60% of itself, and typically moves a centre by 0.1 eV, or by 0.3 for an early metal's d and 0.7 for a metal's p."}, "notes": ["Our DFT code projects the states on free atoms' orbitals, made orthogonal by Löwdin's method, and our own script averages over energy, so counts and shares are approximate.", "A shell's centre is the mean energy of the middle 80% of its filled states, over all its element's atoms, and its marks are the means around their 10% and 90% points. Its count includes its share of the bonds, so a formally empty shell has one too.", "Energies are from the Fermi level, and states are counted down to −17 eV. A shell may have gaps between its marks, so its centre is a mean and needn't be a level. Weight in a distant band can pull a mark far out, and the centre too.", "Densities of states are of both spins, and are converged to about 5%, except beside narrow peaks and in dips. Those at the Fermi level are averaged over about 0.1 eV, so beside a steep edge they take in its tail.", "The rest of the states lies in shells that aren't named, such as most elements' outer s, or in no orbital, as between the atoms.", "These states are calculated without spin–orbit coupling, which would split Sb 5p."], "values": {"filled_shells": {"Sb 5s": {"electrons_per_atom": 1.8, "centre_eV": -9.35, "lower_mark_eV": -13.0, "upper_mark_eV": -3.3}, "Sb 5p": {"electrons_per_atom": 2.9, "centre_eV": -3.87, "lower_mark_eV": null, "upper_mark_eV": -1.3}, "As 4s": {"electrons_per_atom": 1.8, "centre_eV": -11.18, "lower_mark_eV": -13.4, "upper_mark_eV": -5.2}, "As 4p": {"electrons_per_atom": 3.4, "centre_eV": -3.75, "lower_mark_eV": -8.4, "upper_mark_eV": -1.4}}, "states_at_the_fermi_level_per_eV_per_atom": 0.09, "mean_states_per_eV_per_atom_in_ranges_from_the_fermi_level": {"−1.5 to 0 eV": 0.29, "−0.3 to 0 eV": 0.11, "0 to 0.3 eV": 0.072, "0 to 1.5 eV": 0.46}, "shares_at_the_fermi_level_percent": {"Sb 5p": 39, "As 4p": 37, "As 4s": 10, "Sb 5s": 10, "the rest": 4}, "states_at_the_fermi_level_per_eV_per_atom_of_its_element": {"Sb 5s": 0.017, "Sb 5p": 0.071, "As 4s": 0.018, "As 4p": 0.067}}, "structure": {"cell": {"a": 4.056, "c": 10.891}, "sites": [["Sb", "3a", 0, 0, 0], ["As", "3a", 0, 0, 0.461]], "relaxed_in": "r²SCAN+rVV10", "starting_structure": "a calculated one from the Materials Project"}, "ground_state": {"method": "r²SCAN+rVV10", "program": "our DFT code", "energy_above_hull_meV_per_atom": 0, "magnetic_order": "none"}, "notes_on_the_results": {"notes": ["Part of Sb 5p lies far down, among the s bands, which pull its lower mark down to −9.9 eV, so that isn't given as a value.", "Within 1.5 eV of the Fermi level the density of states, per eV and atom and averaged over about 0.1 eV, is highest (0.73) at +1.05 eV. Within 1.5 eV of the Fermi level it is lowest (0.061) at +0.10 eV."]}, "run_times": {"this_property": ["Our DFT code, r²SCAN+rVV10 single point with density of states (2 atoms, 11×11×11 k-mesh, 20×20×20 k-mesh for the density of states): 29 s on 4 vCPUs (AMD EPYC)."]}}